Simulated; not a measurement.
{"formula": "Cs2TiCl2F4", "space_group": "C2/m", "property": "refractive index and optical absorption", "method": {"name": "r²SCAN+rVV10 by independent particles, moved to HSE06's gap, without excitons, local fields, phonons or spin–orbit coupling", "program": "dft", "known_error": "In our tests on 54 crystals with direct gaps over 1.2 eV, it missed the refractive index measured below the gap by 3% on average, while Abbe numbers were about a quarter too high, and absorption near the edge was often only half the measured."}, "notes": ["The onsets share the error of HSE06's gap. We have no test on such crystals, and in our tests on other compounds of early transition metals HSE06 was usually wider than the measured gap, mostly an edge of absorption, by 0.4 to 1.0 eV.", "Coordinates of k are in the reciprocal axes of the conventional cell.", "The remaining notes are on the crystal's structure and ground state.", "The gap of a halide in r²SCAN+rVV10 is typically 25 to 35% too narrow, by our tests."], "values": {"refractive_index_at_long_wavelengths": 1.66, "electronic_permittivity": 2.76, "refractive_index_at_589_nm": 1.69, "refractive_index_at_589_nm_by_polarisation": {"at 43° from c": 1.63, "along b": 1.65, "at 41° from a": 1.77}, "birefringence_at_long_wavelengths": 0.124, "birefringence_at_589_nm": 0.145, "abbe_number": 34, "onset_of_direct_absorption_at_1_per_μm_eV": 4.91, "onset_above_band_gap_eV": 0.06, "onset_of_direct_absorption_at_10_per_μm_eV": 4.98, "direct_absorption_at_589_nm_per_μm": 0, "efficiency_of_an_ideal_solar_cell_0.5_μm_thick_by_direct_absorption_percent": 0.0}, "structure": {"cell": {"a": 10.789, "b": 6.77, "c": 5.603, "beta": 87.58}, "sites": [["Cs", "4i", 0.3501, 0, 0.7565], ["Ti", "2a", 0, 0, 0], ["Cl", "4i", 0.1594, 0, 0.2813], ["F", "8j", 0.0846, 0.1977, 0.83]], "relaxed_in": "r²SCAN+rVV10", "starting_structure": "a calculated one from the Alexandria database"}, "ground_state": {"method": "r²SCAN+rVV10", "program": "dft", "energy_above_hull_meV_per_atom": 42, "magnetic_order": "none"}, "notes_on_the_results": {"notes": ["Every transition is moved up by 1.18 eV, which makes the least direct gap 4.88 eV, as in HSE06. The band gap in HSE06 is 4.85 eV, and without phonons nothing is absorbed between the two.", "The transition across r²SCAN+rVV10's least direct gap, at the zone-boundary point k = (0, 0, 0.5), is forbidden or nearly so: its Kane energy 2|p|²/m is under 0.01 eV. The first transition at that point whose mean Kane energy is 1 eV or more lies 2.37 eV higher. But absorption is strong just above that gap, so the transition across the least direct gap doesn't describe the edge.", "The polarisations' onsets lie close together: their spread, from where one reaches 1 per μm to where all do, is 0.05 eV.", "Up to 12 eV, the mean ε₂, smoothed by 0.1 eV, has 5 peaks, of which the lowest in energy and the most prominent are 2.2 at 5.2 eV, 8.1 at 7.1 eV, 1.9 at 9.3 eV and 3.9 at 10.8 eV."]}, "run_times": {"this_property": ["HSE06 single point with band energies (9 atoms, 36 k-points, bands at 3 k-points): 9 s on 16 vCPUs (Intel Xeon).", "r²SCAN+rVV10 single point with independent-particle optics (9 atoms, 80 k-points, 80 bands, k·p interpolation between the k-points): 35 s on 4 vCPUs (Intel Xeon).", "r²SCAN+rVV10 single point with independent-particle optics (9 atoms, 80 k-points, 1 k-point for the optics, 26 empty bands): 29 s on 4 vCPUs (Intel Xeon).", "Together these used 6.7 vCPU-minutes."]}}